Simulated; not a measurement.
{"formula": "PbBrF", "space_group": "P4/nmm", "property": "lattice thermal conductivity", "of": {"temperature_K": 600}, "method": {"name": "the phonons' Boltzmann equation with three-phonon, four-phonon and isotope scattering, and wave-like tunnelling between branches, on forces from r²SCAN", "program": "The DFT code, phono3py 4.13 and FourPhonon 1.3, with our own scripts for the force constants", "known_error": "In our tests near 300 K, some in PBEsol, crystals that were too anharmonic for this method or had imaginary modes came out at 0.3 to 4 times the measured value."}, "notes": ["Wavevectors q are in the reciprocal axes of the conventional cell.", "The vibrations are calculated without spin–orbit coupling, which can shift them with such heavy atoms.", "The remaining notes are on the crystal's structure and ground state.", "Without spin–orbit coupling, the gap in r²SCAN of a halide of Tl or Pb is typically about 10% too narrow.", "With spin–orbit coupling a gap in r²SCAN is usually too narrow, so it needn't be nearer the real one than the gap without."], "caution": "Some of these results are doubtful; see the notes after them.", "structure": {"origin_choice": 2, "cell": {"a": 4.177, "c": 7.746}, "sites": [["Pb", "2c", 0.25, 0.25, 0.1886], ["Br", "2c", 0.25, 0.25, 0.6535], ["F", "2a", 0.75, 0.25, 0]], "relaxed_in": "r²SCAN", "starting_structure": "a measured one from the Crystallography Open Database"}, "values": {"conductivity_W_per_m_K": null}, "ground_state": {"method": "r²SCAN", "program": "dft", "energy_above_hull_meV_per_atom": 0, "magnetic_order": "none"}, "notes_on_the_results": {"notes": ["The conductivity isn't settled, since in displacements as large as thermal motion's at 600 K the cubic forces are 30.1% of the harmonic ones, and we trust force constants of the lattice at rest only up to 30%. The fitted force constants give no imaginary phonon.", "Its phonons' widths are on average 32.7% of their frequencies, counting none as over 100%, where we trust this perturbation theory only up to 8%. Without four-phonon scattering, whose calculated rates are unsure once they are so high, the mean width would be 19.3%. The solution itself came to 0.41 W/(m K), as a mean over directions. That and the figures below may be far off, and count as no values. In our tests, crystals that were too anharmonic mostly came out at 0.4 to 0.9 times their measured conductivities, but CuI at 4 times. The force constants were fitted to the forces in 108 randomly displaced supercells, with Born charges found by perturbation theory with r²SCAN.", "By direction, the solution came to 0.48 W/(m K) in the plane of a and b, and 0.27 along c.", "The heat capacity is 1.82 MJ/(m³ K). In displacements as large as classical thermal motion's, the cubic forces are 30% of the harmonic ones. The strongest bonds set that figure, which says little of a loosely held atom. Over all the modes, most of which carry little heat, the phonons' widths are on average 32.7% of their frequencies, and would be 19.3% without four-phonon scattering. Four-phonon collisions make 36% of the scattering of those that carry the heat.", "Half of the heat is carried by phonons below 37 cm⁻¹, and nine tenths below 190, in a spectrum that reaches 340 and whose widest gap runs from 125 to 150. Half is carried by free paths of over 0.71 nm, in modes that hold 3.9% of the heat capacity. Half is carried by phonons that are faster than 1.3 km/s, and half by those that live longer than 0.66 ps. These medians follow whichever modes still carry the heat, so more scattering can raise them.", "By frequency, in steps of 25 cm⁻¹ from zero, the shares of the heat are 37, 23, 11, 11, 4, 0, 2, 3, 2 and 2%, with 4% above 250. By branch, counted from the lowest at each wavevector, the first 6 carry 19, 17, 20, 6, 3 and 4%, and the other 12 together 29%.", "These are the 8 modes with the largest shares of the heat on this mesh of 2,025 wavevectors, each with its number of equivalent wavevectors, its frequency, speed and lifetime, and their joint share: branch 3 at q = (1/15, 0, 0), ×4, 17 cm⁻¹, 3.2 km/s, 8.7 ps, 5.5%; branch 1 at q = (1/15, 0, 1/9), ×8, 8 cm⁻¹, 1.2 km/s, 21 ps, 3.0%; branch 3 at q = (1/15, 0, 1/9), ×8, 21 cm⁻¹, 2.8 km/s, 3.1 ps, 2.5%; branch 2 at q = (1/15, 0, 0), ×4, 10 cm⁻¹, 1.8 km/s, 9.8 ps, 2.0%; branch 3 at q = (0, 0, 1/9), ×2, 10 cm⁻¹, 2.1 km/s, 17 ps, 2.0%; branch 1 at q = (1/15, 0, 0), ×4, 8 cm⁻¹, 1.5 km/s, 13 ps, 1.8%; branch 2 at q = (1/15, 1/15, 0), ×4, 12 cm⁻¹, 1.6 km/s, 14 ps, 1.8%; branch 3 at q = (1/15, 1/15, 0), ×4, 25 cm⁻¹, 3.2 km/s, 2.8 ps, 1.5%. The modes nearest Γ also stand for the longer waves that the mesh misses, so their shares, and those of the lowest frequencies, depend on the mesh. The four-phonon rates are sampled at random, so the lifetime and share of a mode that is scattered mostly that way can be far off.", "It would be 29% higher without four-phonon scattering, the same with one isotope of each element, and the same by relaxation times, which treat every collision as resisting the flow. Tunnelling between modes gives 55% of it, or 0.22 W/(m K), which is left out of the shares of the heat above. Our own correction for the longest sound waves, which phono3py's mesh samples poorly, gives 5% of the conductivity. In grains of 100 nm, whose walls scatter every phonon, it is 0.40 W/(m K), or 98% as much. That includes 0.23 W/(m K) of tunnelling, which was calculated again with the walls' scattering added to the modes' widths. Of the heat in those grains, tunnelling aside, half is carried below 39 cm⁻¹ and nine tenths below 194, and the lowest three branches carry 54%. With tunnelling, the conductivity within such a grain is 0.47 W/(m K) along a, 0.47 along b and 0.27 along c. Tunnelling isn't calculated again for the mean values without four-phonon scattering and with one isotope of each element, but is held at 0.22 W/(m K).", "By the fitted force constants, the lowest optical mode at Γ is 39 cm⁻¹, moving the atoms mostly perpendicular to c, with 99% of its kinetic energy on Pb; and the lowest mode of the waves that double the cell, at Z, is 19 cm⁻¹, moving the atoms mostly perpendicular to c, with 93% of its kinetic energy on Pb. Under 40 cm⁻¹ the fit can be off by tens of cm⁻¹, and can hide a weak instability. A mode can be low because its atoms are heavy, so these shares needn't show which atom is held most loosely.", "At 600 K its phonons are strongly damped. Heat then also shifts their frequencies, which is left out, and can change the value by a third or more.", "A separate calculation of its harmonic spectrum, by frozen waves, found no imaginary mode at its own wavevectors."]}, "run_times": {"this_property": ["Drawing of randomly displaced supercells: 1 s on 4 vCPUs (AMD EPYC).", "r²SCAN single point, 112 runs: from 8 s (18 atoms, 12 k-points) to 19 s (30 atoms, 2×2×2 k-mesh) on 4 vCPUs (AMD EPYC), summing to 23 min.", "r²SCAN DFPT permittivity and Born charges with their ground state (6 atoms, 100 k-points, further k-points of its own for the field's response): 15 s on 4 vCPUs (AMD EPYC).", "phono3py and FourPhonon, phonon Boltzmann transport with three-phonon scattering and randomly sampled four-phonon processes, after a fit of force constants to given forces (6 atoms, 2,025 three-phonon q-points): 3.4 min on 16 vCPUs (Intel Xeon).", "Together these used 2.4 vCPU-hours."]}}